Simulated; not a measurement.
{"formula": "Sc2Mg5Zn", "space_group": "Amm2", "property": "orbital make-up of the electronic states", "method": {"name": "r²SCAN, with Löwdin's projections of the states", "program": "our DFT code", "known_error": "In our tests on 61 crystals, our DFT code and VASP agreed within 0.05 eV on a centre and 1 point on a share nine times in ten, but another choice of orbitals often changes a share by 10 to 60% of itself, and typically moves a centre by 0.1 eV, or by 0.3 for an early metal's d and 0.7 for a metal's p."}, "notes": ["Our DFT code projects the states on free atoms' orbitals, made orthogonal by Löwdin's method, and our own script averages over energy, so counts and shares are approximate.", "A shell's centre is the mean energy of the middle 80% of its filled states, over all its element's atoms, and its marks are the means around their 10% and 90% points. Its count includes its share of the bonds, so a formally empty shell has one too.", "In our tests against measurement (in arXiv:1505.05245 and arXiv:2007.11150), r²SCAN put the d states of Zn and Cd 1.6 to 3.2 eV too high.", "Energies are from the Fermi level, and states are counted down to −17 eV. A shell may have gaps between its marks, so its centre is a mean and needn't be a level. Weight in a distant band can pull a mark far out, and the centre too.", "Densities of states are of both spins, and are converged to about 5%, except beside narrow peaks and in dips. Those at the Fermi level are averaged over about 0.1 eV, so beside a steep edge they take in its tail.", "The rest of the states lies in shells that aren't named, such as most elements' outer s, or in no orbital, as between the atoms. Most metals' empty p shells aren't projected on, so their neighbours' counts and shares take in part of that weight.", "The d shell of Sc is wide enough to take in part of the neighbours' states, so its weight in the filled states and at the Fermi level can be too high."], "structure": {"cell": {"a": 4.948, "b": 6.185, "c": 11.187}, "sites": [["Sc", "2a", 0, 0, 0], ["Sc", "2b", 0.5, 0, 0.3552], ["Mg", "2a", 0, 0, 0.514], ["Mg", "4d", 0, 0.2474, 0.7598], ["Mg", "4e", 0.5, 0.2493, 0.6026], ["Zn", "2b", 0.5, 0, 0.8543]], "relaxed_in": "r²SCAN", "starting_structure": "a calculated one from the Open Quantum Materials Database"}, "values": {"filled_shells": {"Sc 3d": {"electrons_per_atom": 2.3, "centre_eV": -1.02, "lower_mark_eV": -3.0, "upper_mark_eV": -0.1}, "Zn 3d": {"electrons_per_atom": 10.0, "centre_eV": -7.03, "lower_mark_eV": -7.1, "upper_mark_eV": -7.0}}, "states_at_the_fermi_level_per_eV_per_atom": 0.73, "mean_states_per_eV_per_atom_in_ranges_from_the_fermi_level": {"−1.5 to 0 eV": 0.6, "−0.3 to 0 eV": 0.76, "0 to 0.3 eV": 0.64, "0 to 1.5 eV": 0.67}, "shares_at_the_fermi_level_percent": {"Sc 3d": 63, "the rest": 37}, "states_at_the_fermi_level_per_eV_per_atom_of_its_element": {"Sc 3d": 1.83, "Zn 3d": 0.011}}, "ground_state": {"method": "r²SCAN", "program": "our DFT code", "energy_above_hull_meV_per_atom": 54, "magnetic_order": "none"}, "notes_on_the_results": {"notes": ["Within 1.5 eV of the Fermi level the density of states, per eV and atom and averaged over about 0.1 eV, is highest (1.17) at +1.45 eV. Within 1.5 eV of the Fermi level it is lowest (0.41) at the lower end of that range."]}, "run_times": {"this_property": ["Our DFT code, r²SCAN single point with density of states (8 atoms, 7×7×7 k-mesh, 1,872-point k-mesh for the density of states): 29 s on 16 vCPUs (AMD EPYC)."]}}